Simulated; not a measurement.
{"formula": "KSrFe2I8", "space_group": "P1", "property": "Mössbauer parameters", "of": {"nucleus": "57Fe"}, "method": {"name": "r²SCAN+rVV10", "program": "dft", "known_error": ""}, "notes": ["The parameters are for atoms at rest. Velocities are for the γ ray of 14.41 keV. They are calculated without the U, on the structure and in the magnetic order that r²SCAN+U+rVV10 gave. The splitting has the sign of eQVzz, for the excited level's tabulated quadrupole moment Q of +160 mb (Stone, IAEA, INDC(NDS)-0833, 2021). A site's number counts its element's sites in the structure's order.", "The isomer shift is against α-iron, at room temperature, from the density at the nucleus by a straight line that is fitted to the measured shifts of 37 sites. A negative field opposes the moment. The field isn't given as a value for a crystal with a gap, or with O, S, F, Cl or Br, since in high-spin iron(III) salts the functional gives only about 55% of the measured one, and in high-spin iron(II) salts the orbital and dipolar parts, which are left out, can cancel most of it.", "Spin–orbit coupling is left out, which can move the gradients at and beside I. In our tests it moved some heavy elements' by next to nothing, and Bi's in Bi₂Se₃ by over half.", "The gradients are those of the magnetic state, whose order, uneven filling of the orbitals or slight distortion can give a site a gradient or an asymmetry that the structure's symmetry forbids.", "The remaining notes are on the crystal's structure and ground state.", "In our tests on five chlorides and bromides, the gap in r²SCAN with a U was up to 1.5 eV too narrow.", "With spin–orbit coupling a gap in r²SCAN+U+rVV10 is usually too narrow, so it needn't be nearer the real one than the gap without.", "r²SCAN+U+rVV10 can choose the wrong magnetic order, or give one to a crystal that really has none.", "With a U, an order of the d orbitals can distort a crystal far more than it really does."], "caution": "The crystal's structure or ground state is in some doubt; see the notes after the results.", "values": {"sites": {"Fe1": {"isomer_shift_mm_per_s": 0.67, "quadrupole_splitting_mm_per_s": 2.47, "Vzz_1e21_V_per_m2": 14.4, "asymmetry": 0.43, "Vzz_axis": "at 63° to its shortest bond (to I)", "contact_hyperfine_field_T": null, "spin_moment_in_atomic_sphere_μB": 3.51}, "Fe2": {"isomer_shift_mm_per_s": 0.57, "quadrupole_splitting_mm_per_s": 1.66, "Vzz_1e21_V_per_m2": 9.23, "asymmetry": 0.72, "Vzz_axis": "at 31° to its shortest bond (to I)", "contact_hyperfine_field_T": null, "spin_moment_in_atomic_sphere_μB": 3.6}}, "mean_isomer_shift_mm_per_s": 0.62}, "structure": {"cell": {"a": 7.045, "b": 7.393, "c": 10.66, "alpha": 89.42, "beta": 87.33, "gamma": 61.87}, "sites": [["K", "1a", 0, 0, 0], ["Sr", "1a", 0.7924, 0.9873, 0.5768], ["Fe", "1a", 0.1795, 0.3862, 0.829], ["Fe", "1a", 0.4239, 0.6117, 0.3215], ["I", "1a", 0.0356, 0.4989, 0.0708], ["I", "1a", 0.0825, 0.9796, 0.3235], ["I", "1a", 0.2284, 0.6881, 0.7254], ["I", "1a", 0.3881, 0.3011, 0.417], ["I", "1a", 0.5284, 0.0214, 0.8481], ["I", "1a", 0.5346, 0.516, 0.0802], ["I", "1a", 0.7449, 0.6425, 0.4145], ["I", "1a", 0.8719, 0.3331, 0.7345]], "relaxed_in": "r²SCAN+U+rVV10 (U = 2.5 eV on Fe)", "starting_structure": "a calculated one from the Alexandria database"}, "ground_state": {"method": "r²SCAN+U+rVV10", "program": "dft", "energy_above_hull_meV_per_atom": 89, "magnetic_order": "antiferromagnetic", "kind_of_order_is_decided_in_this_method": false}, "notes_on_the_results": {"notes": ["At Fe1 the calculation gives a contact hyperfine field of −11.0 T.", "At Fe2 the calculation gives a contact hyperfine field of −11.3 T.", "By Löwdin's projections, Fe1's d orbitals hold 6.39 electrons, and dxy + dx²−y² − (dxz + dyz)/2 − dz² is +0.69, with z along the axis of Vzz; Fe2's d orbitals hold 6.33 electrons, and dxy + dx²−y² − (dxz + dyz)/2 − dz² is +0.47, with z along the axis of Vzz. These counts move charge from anions to cations, so they compare only between sites with like neighbours, and to about 0.03 electron. A positive imbalance makes Vzz more positive, but uneven p orbitals, which aren't counted, often outweigh it.", "The remaining notes are on the crystal's structure and ground state.", "The crystal's relaxation began in space group P-3 with 12 atoms in the primitive cell, and didn't keep that symmetry.", "The magnetic order is undecided, since a start with parallel spins from this structure ends lower.", "Relaxed from the crystal's structure, a start with parallel spins ends as low or lower, so the magnetic order is in doubt.", "The electrons with a U may settle in several states, and this is the lowest that a search found in this cell.", "The ground state's band edges weren't searched for again with spin–orbit coupling, so its gap with that may be too wide."]}, "run_times": {"this_property": ["r²SCAN+rVV10 single point (24 atoms, 12 k-points, spin-polarised): 20 min on 16 vCPUs (Intel Xeon).", "r²SCAN+rVV10 single point, 2 runs (24 atoms, 45 k-points, spin-polarised): 21 to 34 min each on 32 vCPUs (Intel Xeon).", "r²SCAN+rVV10 single point, with its SCF unconverged, 2 runs (24 atoms, 45 k-points, spin-polarised): 27 to 41 min each on 16 vCPUs (Intel Xeon).", "r²SCAN+rVV10 single point with electric field gradients, with its SCF unconverged, 2 runs (24 atoms, 45 k-points, spin-polarised): 42 to 66 min each on 16 vCPUs (Intel Xeon).", "r²SCAN+rVV10 single point with electric field gradients (24 atoms, 45 k-points, spin-polarised): 25 min on 32 vCPUs (Intel Xeon).", "Together these used 95 vCPU-hours."]}}